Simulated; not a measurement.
{"formula": "CsScP2Se4S3", "space_group": "C2", "property": "band gap", "method": {"name": "HSE06, without phonons or spin–orbit coupling, but for the values that name the coupling", "program": "dft", "known_error": "In our tests on 150 semiconductors to which it gave 1 to 4 eV, HSE06 missed the measured gap by 0.3 eV on average, and was up to about 1 eV too narrow in ionic ones."}, "notes": ["HSE06's band edges were sought on its k-mesh, at points where the ground state's bands lie at or near their edges, and where its own levels pointed to a narrower gap. So a place that symmetry doesn't fix is usually taken from those bands, and is only rough.", "Coordinates of k are in the reciprocal axes of the conventional cell."], "values": {"band_gap_eV": 2.47, "gap_type": "indirect", "valence_top_at": "near k = (0.27, 0, −0.27)", "conduction_bottom_at": "Γ", "least_direct_gap_eV": 2.5, "least_direct_gap_at": "Γ", "band_gap_with_spin_orbit_eV": 2.43}, "structure": {"cell": {"a": 9.029, "b": 10.075, "c": 6.777, "beta": 100.34}, "sites": [["Cs", "2a", 0, 0, 0], ["Sc", "2b", 0, 0.5911, 0.5], ["P", "4c", 0.1916, 0.244, 0.5836], ["Se", "4c", 0.1583, 0.6206, 0.203], ["Se", "4c", 0.208, 0.7679, 0.6833], ["S", "2b", 0, 0.1156, 0.5], ["S", "4c", 0.1345, 0.4048, 0.7312]], "relaxed_in": "r²SCAN+rVV10", "starting_structure": "a calculated one from the Open Quantum Materials Database"}, "ground_state": {"method": "r²SCAN+rVV10", "program": "dft", "energy_above_hull_meV_per_atom": 5, "band_gap_eV": 1.81, "magnetic_order": "none"}, "notes_on_the_results": {"notes": ["At their nearest, the two edges' k-points lie 0.29 Å⁻¹ apart.", "The gap with spin–orbit coupling is HSE06's, less the 0.04 eV that the coupling takes from the gap in r²SCAN on this structure."]}, "run_times": {"this_property": ["HSE06 single point with band energies (11 atoms, 45 k-points, bands at 6 k-points): 46 s on 16 vCPUs (Intel Xeon).", "r²SCAN single point, 2 runs (11 atoms): 11 s (36 k-points) and 25 s (147 k-points) on 4 vCPUs (Intel Xeon).", "r²SCAN single point with band energies (11 atoms, 36 k-points, bands at 84 k-points): 14 s on 16 vCPUs (Intel Xeon).", "r²SCAN single point with band energies (11 atoms, 36 k-points, bands at 15 k-points): 10 s on 4 vCPUs (AMD EPYC).", "r²SCAN+SOC single point with band energies (11 atoms, 36 k-points, with a search for the band edges over many further k-points): 29 s on 16 vCPUs (AMD EPYC).", "Together these used 27 vCPU-minutes.", "Of these, the runs added for a study of the band edges with spin–orbit coupling (methods run: r²SCAN, r²SCAN+SOC) used 15 vCPU-minutes.", "A calculation may also rest on runs that weren't added for it."]}}